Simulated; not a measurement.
{"material": "amorphous Si₅₇Mg₄₃ oxide", "nominal_atomic_percent": {"Mg": 16.73, "O": 61.09, "Si": 22.18}, "how_its_cells_were_made": "The learned potential PET-MAD-S 1.6 cooled 6 melts of about 99 atoms (starting temperature 3700 to 4200 K) at 81 to 93 K/ps, with its pressure corrected to DFT's, to 45% of their starting temperature, and then to 300 K in a few ps. VASP, in r²SCAN+rVV10 without spin, then relaxed each glass's atoms and volume at 0 K. Springs kept the hot anions from pairing. So fast a quench leaves more disorder than a real glass has, and the composition may really crystallise or unmix.", "cell": "Number 2 of 6. One cell's values scatter about the glass's.", "atoms_in_the_cell": {"Mg": 16, "O": 60, "Si": 22}, "structure": {"method": "A learned potential's quench, last relaxed in r²SCAN+rVV10 by our DFT code.", "cubic_cell_side_angstrom": 10.854, "positions_angstrom": {"Mg": [[7.95, 1.72, 7.49], [0.06, 3.51, 7.87], [5.35, 5.0, 0.31], [9.8, 1.68, 10.51], [6.53, 7.92, 2.32], [2.7, 9.67, 9.46], [2.43, 6.38, 9.37], [3.13, 7.33, 1.52], [6.38, 9.96, 9.48], [3.29, 3.45, 5.59], [2.54, 0.82, 7.2], [8.72, 4.03, 1.11], [1.43, 2.53, 2.95], [6.08, 4.07, 6.66], [4.85, 2.56, 2.03], [6.76, 6.64, 5.61]], "O": [[5.33, 4.42, 2.22], [4.87, 4.39, 4.83], [6.75, 10.57, 5.05], [10.78, 1.41, 4.03], [6.92, 3.25, 8.37], [3.36, 5.86, 3.17], [4.13, 4.15, 7.27], [1.94, 3.88, 4.24], [5.07, 2.58, 0.11], [10.31, 5.21, 0.39], [1.5, 6.34, 5.07], [7.71, 4.92, 5.69], [2.75, 3.87, 9.68], [9.68, 9.97, 4.76], [9.39, 3.7, 4.08], [6.78, 2.19, 5.91], [5.46, 8.7, 6.41], [0.27, 0.43, 6.53], [0.73, 5.57, 2.69], [9.8, 7.13, 9.37], [9.39, 2.88, 6.63], [3.08, 8.38, 5.36], [7.12, 10.45, 7.69], [1.42, 8.14, 9.23], [3.46, 1.45, 5.47], [0.22, 7.51, 7.0], [8.08, 1.45, 3.62], [3.35, 9.91, 7.54], [7.87, 8.41, 5.85], [1.55, 3.64, 1.18], [5.74, 7.97, 9.28], [10.09, 9.46, 8.31], [1.9, 2.88, 7.3], [0.73, 5.29, 8.82], [10.33, 5.12, 6.14], [2.26, 8.39, 2.79], [0.4, 2.71, 9.89], [9.54, 1.05, 8.66], [2.69, 1.53, 0.0], [4.72, 10.84, 9.99], [3.18, 1.75, 2.82], [3.95, 10.22, 3.79], [9.91, 7.3, 4.68], [3.9, 1.87, 8.56], [8.11, 8.47, 3.16], [5.89, 6.62, 3.79], [4.44, 5.79, 9.59], [5.49, 1.48, 3.64], [7.26, 4.92, 10.73], [5.19, 6.92, 1.11], [1.32, 0.2, 8.82], [2.0, 6.14, 0.44], [1.47, 10.26, 4.47], [8.23, 2.67, 10.62], [9.15, 4.52, 8.98], [3.72, 7.29, 7.69], [6.34, 9.12, 0.57], [9.87, 2.49, 1.87], [3.61, 8.49, 10.79], [6.11, 6.08, 7.37]], "Si": [[0.95, 5.21, 1.14], [0.05, 6.59, 5.73], [5.18, 8.14, 0.01], [5.1, 6.67, 8.42], [1.91, 5.43, 3.82], [10.73, 0.08, 8.13], [2.67, 9.22, 4.03], [3.19, 3.31, 8.21], [8.9, 8.56, 4.51], [7.73, 3.84, 9.6], [3.84, 8.63, 6.74], [4.95, 5.32, 3.53], [1.82, 2.86, 10.58], [0.1, 0.04, 4.97], [6.8, 9.61, 6.35], [9.09, 4.14, 5.66], [10.21, 5.58, 9.58], [4.23, 1.48, 10.14], [3.93, 0.96, 4.01], [0.01, 8.05, 8.51], [9.46, 2.23, 3.41], [6.79, 1.28, 4.62]]}}, "density": {"method": "The volume that VASP's r²SCAN+rVV10 gave after the learned potential's quench.", "known_error": "It was 4% from the measured density (root mean square) in 45 oxide glasses and dense films.", "g_per_cm3": 2.55}, "thermal_conductivity": {"method": "Calculated by the harmonic theory of Allen and Feldman, in r²SCAN+rVV10 without spin, by our plane-wave PAW DFT code. That relaxed the cell's atoms again at its volume, to 0.003 eV/Å, and found its force constants by perturbation theory, at 500 eV and Γ. They were interpolated to 4×4×4 wavevectors, with the long-ranged forces of the Born charges. A mode's diffusivity sums its couplings to the others by the heat flux, and we gave that sum's delta function a Gaussian's standard deviation of 1.4 meV, which is four spacings of the lower half of the modes. The modes have Bose–Einstein statistics, and the structure is frozen at every temperature. Anharmonicity, the long free paths of sound waves, any electrons' heat and a film's interfaces are left out.", "known_error": "It usually reads low, and it failed its check on films. For about 55 bulk oxide glasses at room temperature, it gave a median 0.8 of the measured value, and 0.65 to 1.1 for eight in ten. About a quarter of those were measured as diffusivities, which we multiplied by our own heat capacities. For 19 oxide and nitride films the median was 0.8 too, but that range was 0.5 to 1.6, and it predicted the changes between one laboratory's films no better than assuming none. In–Zn and In–Ga–Zn oxides read 0.45 to 0.75, and no oxide of Hf or Zr could be checked. Other temperatures are nearly unchecked, and the cold values can be much lower still, as Si₃N₄'s was at 100 K.", "at_300_k_w_per_m_k": 0.933, "along_x_y_and_z_at_300_k_w_per_m_k": [0.911, 0.923, 0.964], "by_temperature_w_per_m_k": {"100 K": 0.453, "150 K": 0.647, "200 K": 0.778, "250 K": 0.868, "300 K": 0.933, "400 K": 1.02, "500 K": 1.07, "600 K": 1.1}}, "dielectric_response": {"method": "Perturbation theory in r²SCAN+rVV10 by our DFT code, on a shifted 2×2×2 mesh, with the ions' part from the harmonic modes at Γ. One soft mode can dominate that part in a cell.", "known_error": "These weren't themselves checked against measurements. In 356 oxide cells both constants were a median 2% above those of a method in VASP, whose static constant erred by about 25% against measured oxides. That one was 1.6 to 1.8 times too high for five of nine films with much La or Zr, and only 0.4 to 0.6 of the four highest measured constants, those of Nb₂O₅, SrTa₂O₆, LaLuO₃ and a bismuth borate.", "electronic_dielectric_constant": 2.4, "static_dielectric_constant": 6.66, "mean_born_charges_e": {"Mg": 2.02, "O": -1.65, "Si": 3.03}}, "run_times": ["r²SCAN+rVV10 relaxation, perturbation theory with a field and Allen–Feldman sums in our DFT code (98 atoms): 371 s on 16 vCPUs (AMD EPYC)."]}